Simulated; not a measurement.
{"material": "HfIrSn", "space_group": "P-62m (189)", "method": "Plane-wave PAW DFT in our DFT code, on a perfect, fully ordered crystal, which may really be disordered, or stable only at another pressure or temperature. The main method, r²SCAN, relaxed it at 0 K within its space group, and searched its primitive cell for a lower electronic or magnetic state. Its Fermi surface is in r²SCAN, PBEsol, LAK (the meta-GGA of Lebeda, Aschebrock and Kümmel), HSE06 and r²SCAN with spin–orbit coupling, all from that structure and any moments, with no further search. Spin–orbit coupling is left out unless it's named. The interpolated bands were cut into sheets at a row of energies, for a thermal mean at 295 K, and Chambers's formula was summed over the electrons' semiclassical orbits on them, without magnetic breakdown. Except in any section on phonons, the scattering isn't calculated. Every state is assumed to have either the same mean free path λ or the same relaxation time, whose size then cancels from the weak-field Hall coefficient. The Hall tensors for assumed scattering in r²SCAN, PBEsol, LAK, HSE06 and r²SCAN with spin–orbit coupling, at 295 and 0 K, and any bands' parts of them, come instead from further runs, in which our own code summed the weak-field limit of Chambers's formula over the sheets' triangles, with no orbits. Those sheets were cut at the usual accuracy.", "definitions": "The Hall tensor R is that of E = (R B) × J, and is negative for electrons. Its mean is a third of its trace. The Hall density is 1/|eR|, from that mean, and counts the carriers only for a single round pocket. ρλ is the resistivity times an equal path, and its mean is that of the mean conductivity. The Hall mobility is the size of the mean R over the mean resistivity, so in an anisotropic metal it mixes directions. It's left out where the anisotropy is extreme, or puts it above the mobility for every choice of axes. The ballistic conductance is per area of the named plane. x lies along a, y in the plane of a and b, and z at right angles to both.", "tests": "Our tests, as shares of a Hall tensor's largest component (or of 0.5e-10 m³/C, if that is more), for assumed scattering: in the main method, finer meshes and sheets moved about 4,000 metals' tensors at 0 K by a median 0.3%, about one in 100 by over 10%, and the worst by 56%. Our own sum over the triangles stands in for the orbits where the usual sheets failed, where ρλ differs over tenfold between directions, or where the tensors at 0 and 295 K lie very far apart. In PBEsol, VASP with BoltzTraP2 repeated 131 cells of up to 8 atoms within a median 2.5% for equal paths and 5% for equal times, though a tenth were over about 20% off, and the worst 73%. The finer settings moved the mean transverse magnetoresistance at 100 T nm by a median 0.3% of itself and up to 20%, where it's over 0.001%. HSE06's k-mesh is twice as coarse as the others', and neither it nor the phonons' meshes were tested.", "lab_check": "Our Hall coefficients missed their lab check, which was fixed beforehand for equal paths. In 15 nonmagnetic compounds at room temperature, two of them silicides and none an aluminide, the main method's differed from the measured ones by a median 59%, with one sign wrong, and 5 of 14 elements' signs were wrong too. For equal times the compounds' differed by 57%, with no sign wrong. With the phonons' own scattering they differed by 39%, with no sign wrong, in the 14 that gave a value. Most of the measurements are of films or were read off figures, and three doubtful ones were left out. Other studies of three of our worst misses, which we looked for only afterwards, differ from those used by up to tenfold and lie nearer to ours, so these figures may overstate our errors up to twofold.", "series": ["Crystals in P-62m with 1+2 Ir, 3 Sn and 3 X in the primitive cell: Hall coefficients"], "doubts": ["Some of these results are doubtful; see the notes after them."], "with_the_phonons'_scattering": "Its phonons weren't calculated, so its stability is unchecked too.", "Hall_coefficient_at_295_K_for_assumed_scattering_1e-10_m3_C": {"r²SCAN": {"equal_mean_free_paths": {"field along a": 19.9, "field along c": 85.9, "mean": 41.9}, "equal_relaxation_times": {"field along a": 10.5, "field along c": 8.1, "mean": 9.69}}, "PBEsol": {"equal_mean_free_paths": {"field along a": 17.8, "field along c": 60.9, "mean": 32.2}, "equal_relaxation_times": {"field along a": 10.4, "field along c": -2.04, "mean": 6.22}}, "LAK": {"equal_mean_free_paths": {"field along a": 23.2, "field along c": 75.2, "mean": 40.5}, "equal_relaxation_times": {"field along a": 9.96, "field along c": -2.69, "mean": 5.74}}, "HSE06": {"equal_mean_free_paths": {"field along a": 21.1, "field along c": 92.5, "mean": 44.9}, "equal_relaxation_times": {"field along a": 10.4, "field along c": 10.7, "mean": 10.5}}, "r²SCAN with spin–orbit coupling": {"equal_mean_free_paths": {"field along a": 21.2, "field along c": 156.0, "mean": 66.2}, "equal_relaxation_times": {"field along a": 11.3, "field along c": 49.5, "mean": 24.0}}}, "its_mean_for_equal_paths": {"sign": "All 5 methods with a value have it positive, though they share that assumption.", "range_across_methods_1e-10_m3_C": 34.0, "as_percent_of_their_mean_size": 75.0}, "from_that_mean": {"r²SCAN": {"sign": "as of holes", "Hall_density_1e22_per_cm3": 0.149, "Hall_density_per_atom": 0.0283}, "PBEsol": {"sign": "as of holes", "Hall_density_1e22_per_cm3": 0.194, "Hall_density_per_atom": 0.0368}, "LAK": {"sign": "as of holes", "Hall_density_1e22_per_cm3": 0.154, "Hall_density_per_atom": 0.0292}, "HSE06": {"sign": "as of holes", "Hall_density_1e22_per_cm3": 0.139, "Hall_density_per_atom": 0.0263}, "r²SCAN with spin–orbit coupling": {"sign": "as of holes", "Hall_density_1e22_per_cm3": 0.0943, "Hall_density_per_atom": 0.0179}}, "by_band_in_r²SCAN_for_equal_paths": {"about": "The bands near the Fermi level, upwards in energy, but for those with next to no part. Two that a screw axis sticks together on a face of the zone count as one.", "bands": [{"percent_of_the_conductivity": 0.0, "part_of_the_mean_Hall_coefficient_1e-10_m3_C": 0.009}, {"percent_of_the_conductivity": 0.0, "part_of_the_mean_Hall_coefficient_1e-10_m3_C": 0.1}, {"percent_of_the_conductivity": 16.2, "part_of_the_mean_Hall_coefficient_1e-10_m3_C": 48.0}, {"percent_of_the_conductivity": 42.3, "part_of_the_mean_Hall_coefficient_1e-10_m3_C": -5.91}, {"percent_of_the_conductivity": 41.5, "part_of_the_mean_Hall_coefficient_1e-10_m3_C": -0.249}]}, "magnetoresistance": {"about": "The rise of the resistivity in a field, in % and to no finer than 0.001, for equal paths. It depends only on the field times the path. A mean is over fields and currents along x, y and z. These values have no lab check.", "transverse_mean": {"r²SCAN": {"100 T nm": 0.84, "1000 T nm": 38.0}, "PBEsol": {"100 T nm": 0.77, "1000 T nm": 37.0}, "LAK": {"100 T nm": 1.0, "1000 T nm": 43.0}, "HSE06": {"100 T nm": 0.75, "1000 T nm": 35.0}, "r²SCAN with spin–orbit coupling": {"100 T nm": 1.0, "1000 T nm": 41.0}}, "longitudinal_mean": {"r²SCAN": {"100 T nm": 0.32, "1000 T nm": 8.5}, "PBEsol": {"100 T nm": 0.33, "1000 T nm": 9.2}, "LAK": {"100 T nm": 0.43, "1000 T nm": 10.0}, "HSE06": {"100 T nm": 0.32, "1000 T nm": 7.9}, "r²SCAN with spin–orbit coupling": {"100 T nm": 0.26, "1000 T nm": 6.3}}, "in_r²SCAN_at_100_T_nm": {"field along x": {"current along x": 0.48, "current along y": 2.1, "current along z": 0.1}, "field along y": {"current along x": 2.1, "current along y": 0.48, "current along z": 0.1}, "field along z": {"current along x": 0.37, "current along y": 0.37, "current along z": 0.001}}}, "Fermi_surface": {"r²SCAN": {"rho_lambda_1e-16_ohm_m2": {"along a": 304.0, "along c": 13.4, "mean": 36.9}, "mean_speed_1e5_m_s": 6.6, "ballistic_conductance_1e15_S_m2": {"(0001)": 0.386, "(10-10)": 0.0491, "(11-20)": 0.0491, "(10-11)": 0.334}}, "PBEsol": {"rho_lambda_1e-16_ohm_m2": {"along a": 290.0, "along c": 13.5, "mean": 36.9}, "mean_speed_1e5_m_s": 6.18, "ballistic_conductance_1e15_S_m2": {"(0001)": 0.385, "(10-10)": 0.0516, "(11-20)": 0.0516, "(10-11)": 0.333}}, "LAK": {"rho_lambda_1e-16_ohm_m2": {"along a": 292.0, "along c": 13.0, "mean": 35.7}, "mean_speed_1e5_m_s": 6.64, "ballistic_conductance_1e15_S_m2": {"(0001)": 0.399, "(10-10)": 0.0514, "(11-20)": 0.0515, "(10-11)": 0.345}}, "HSE06": {"rho_lambda_1e-16_ohm_m2": {"along a": 354.0, "along c": 13.3, "mean": 37.1}, "mean_speed_1e5_m_s": 7.77, "ballistic_conductance_1e15_S_m2": {"(0001)": 0.387, "(10-10)": 0.0447, "(11-20)": 0.0447, "(10-11)": 0.335}}, "r²SCAN with spin–orbit coupling": {"rho_lambda_1e-16_ohm_m2": {"along a": 306.0, "along c": 13.4, "mean": 37.1}, "mean_speed_1e5_m_s": 6.38, "ballistic_conductance_1e15_S_m2": {"(0001)": 0.384, "(10-10)": 0.0465, "(11-20)": 0.046, "(10-11)": 0.333}}}, "at_0_K": {"Hall_coefficient_1e-10_m3_C": {"r²SCAN": {"equal_mean_free_paths": {"field along a": 19.6, "field along c": 110.0, "mean": 49.7}, "equal_relaxation_times": {"field along a": 10.5, "field along c": 9.43, "mean": 10.1}}}, "largest_change_of_a_component_with_finer_meshes_and_sheets_in_r²SCAN": {"equal_mean_free_paths": {"1e-10_m3_C": 3.7, "percent_of_the_largest_component": 3.4}, "equal_relaxation_times": {"1e-10_m3_C": 0.11, "percent_of_the_largest_component": 1.1}}}, "copper_calculated_likewise": {"Hall_coefficient_at_295_K_1e-10_m3_C": {"with_the_phonons'_scattering": {"r²SCAN": -0.399, "PBEsol": -0.389, "RPBE": -0.477}, "equal_mean_free_paths": {"r²SCAN": -0.357, "PBEsol": -0.358, "LAK": -0.35, "HSE06": -0.375}, "equal_relaxation_times": {"r²SCAN": -0.452, "PBEsol": -0.453, "LAK": -0.444, "HSE06": -0.472}}, "transverse_magnetoresistance_at_100_T_nm_percent": {"r²SCAN": 0.027, "PBEsol": 0.027, "LAK": 0.027, "HSE06": 0.028}}, "structure_in_r²SCAN": {"conventional_cell": {"lengths_A": [7.2982, 7.2982, 3.7016], "angles_deg": [90.0, 90.0, 120.0]}, "primitive_vectors_A": [[7.2982, 0.0, 0.0], [-3.6491, 6.3204, 0.0], [0.0, 0.0, 3.7016]], "fractional_sites": [["Hf", 0.3944, 0.0, 0.0], ["Hf", 0.0, 0.3944, 0.0], ["Hf", 0.6056, 0.6056, 0.0], ["Ir", 0.0, 0.0, 0.0], ["Ir", 0.3333, 0.6667, 0.5], ["Ir", 0.6667, 0.3333, 0.5], ["Sn", 0.7327, 0.0, 0.5], ["Sn", 0.0, 0.7327, 0.5], ["Sn", 0.2673, 0.2673, 0.5]]}, "notes_on_the_results": {"doubts": ["In HSE06 the program warned of a possible lower state, with a gap or unpaired spins, though true metals can get that warning too. None was searched for.", "In r²SCAN its ρλ differs 23-fold between directions, so a polycrystal's Hall coefficient can lie far from this mean.", "In r²SCAN, PBEsol, LAK, HSE06 and r²SCAN with spin–orbit coupling it conducts so poorly in some direction that the Hall components with the current or the Hall voltage along it, and so their mean, may be numerically unsure."]}, "run_times": ["r²SCAN relaxation of the crystal, with a search for lower electronic states, in our DFT code (9 atoms): 303 s on 32 vCPUs (Intel Xeon).", "r²SCAN Fermi sheets at 295 K, with their orbits in a magnetic field, in our DFT code (9 atoms): 76 s on 16 vCPUs (Intel Xeon).", "r²SCAN Fermi sheets at 0 K, with their orbits in a magnetic field, in our DFT code, 2 runs (9 atoms): 37 to 132 s each on 16 vCPUs (Intel Xeon).", "PBEsol Fermi sheets at 295 K, with their orbits in a magnetic field, in our DFT code (9 atoms): 41 s on 16 vCPUs (Intel Xeon).", "LAK Fermi sheets at 295 K, with their orbits in a magnetic field, in our DFT code (9 atoms): 321 s on 16 vCPUs (Intel Xeon).", "HSE06 Fermi sheets at 295 K, with their orbits in a magnetic field, in our DFT code (9 atoms): 114 s on 16 vCPUs (Intel Xeon).", "r²SCAN with spin–orbit coupling Fermi sheets at 295 K, with their orbits in a magnetic field, in our DFT code (9 atoms): 397 s on 16 vCPUs (Intel Xeon).", "r²SCAN Fermi sheets at 295 K, for the sum over their triangles, in our DFT code (9 atoms): 50 s on 16 vCPUs (AMD EPYC).", "PBEsol Fermi sheets at 295 K, for the sum over their triangles, in our DFT code (9 atoms): 53 s on 16 vCPUs (Intel Xeon).", "LAK Fermi sheets at 295 K, for the sum over their triangles, in our DFT code (9 atoms): 60 s on 16 vCPUs (AMD EPYC).", "HSE06 Fermi sheets at 295 K, for the sum over their triangles, in our DFT code (9 atoms): 264 s on 16 vCPUs (AMD EPYC).", "r²SCAN with spin–orbit coupling Fermi sheets at 295 K, for the sum over their triangles, in our DFT code (9 atoms): 620 s on 16 vCPUs (Intel Xeon).", "r²SCAN Fermi sheets at 0 K, for the sum over their triangles, in our DFT code (9 atoms): 178 s on 16 vCPUs (Intel Xeon)."]}